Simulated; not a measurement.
{"formula": "YMg9Zn2", "space_group": "I4_1/amd", "property": "orbital make-up of the electronic states", "method": {"name": "r²SCAN, with Löwdin's projections of the states", "program": "our DFT code", "known_error": "In our tests on 61 crystals, our DFT code and VASP agreed within 0.05 eV on a centre and 1 point on a share nine times in ten, but another choice of orbitals often changes a share by 10 to 60% of itself, and typically moves a centre by 0.1 eV, or by 0.3 for an early metal's d and 0.7 for a metal's p."}, "notes": ["Our DFT code projects the states on free atoms' orbitals, made orthogonal by Löwdin's method, and our own script averages over energy, so counts and shares are approximate.", "A shell's centre is the mean energy of the middle 80% of its filled states, over all its element's atoms, and its marks are the means around their 10% and 90% points. Its count includes its share of the bonds, so a formally empty shell has one too.", "In our tests against measurement (in arXiv:1505.05245 and arXiv:2007.11150), r²SCAN put the d states of Zn and Cd 1.6 to 3.2 eV too high.", "Energies are from the Fermi level, and states are counted down to −17 eV. A shell may have gaps between its marks, so its centre is a mean and needn't be a level. Weight in a distant band can pull a mark far out, and the centre too.", "Densities of states are of both spins, and are converged to about 5%, except beside narrow peaks and in dips. Those at the Fermi level are averaged over about 0.1 eV, so beside a steep edge they take in its tail.", "The d shell of Y is wide enough to take in part of the neighbours' states, so its weight in the filled states and at the Fermi level can be too high."], "caution": "Some of these results are doubtful; see the notes after them.", "structure": {"origin_choice": 2, "cell": {"a": 11.827, "c": 7.472}, "sites": [["Y", "4a", 0, 0.75, 0.125], ["Mg", "4b", 0, 0.25, 0.375], ["Mg", "32i", 0.1219, 0.0525, 0.1822], ["Zn", "8d", 0, 0, 0.5]], "relaxed_in": "r²SCAN", "starting_structure": "a calculated one from the Alexandria database"}, "values": {"filled_shells": {"Y 4d": {"electrons_per_atom": 2.6, "centre_eV": -1.26, "lower_mark_eV": -3.5, "upper_mark_eV": -0.2}, "Zn 3d": {"electrons_per_atom": 10.0, "centre_eV": -7.57, "lower_mark_eV": -7.6, "upper_mark_eV": -7.5}}, "states_at_the_fermi_level_per_eV_per_atom": 0.39, "mean_states_per_eV_per_atom_in_ranges_from_the_fermi_level": {"−1.5 to 0 eV": 0.43, "−0.3 to 0 eV": 0.35, "0 to 0.3 eV": 0.42, "0 to 1.5 eV": 0.45}, "shares_at_the_fermi_level_percent": {"Y 4d": 32, "the rest": 68}, "states_at_the_fermi_level_per_eV_per_atom_of_its_element": {"Y 4d": 1.52, "Zn 3d": 0.004}}, "ground_state": {"method": "r²SCAN", "program": "our DFT code", "energy_above_hull_meV_per_atom": 59, "magnetic_order": "none"}, "notes_on_the_results": {"notes": ["Within 1.5 eV of the Fermi level the density of states, per eV and atom and averaged over about 0.1 eV, is highest (0.60) at −0.80 eV. It stays above half of that from −2.93 to −0.33 eV, which reaches beyond those 1.5 eV. Within 1.5 eV of the Fermi level it is lowest (0.29) at −0.30 eV.", "The rest of the states lies in shells that aren't named, such as most elements' outer s, or in no orbital, as between the atoms. At the Fermi level it is so large that the named shells are a poor description. Most metals' empty p shells aren't projected on, so their neighbours' counts and shares take in part of that weight."]}, "run_times": {"this_property": ["Our DFT code, r²SCAN single point with density of states (24 atoms, 6×6×6 k-mesh, 11×11×11 k-mesh for the density of states): 2.5 min on 16 vCPUs (Intel Xeon)."]}}